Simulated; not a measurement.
{"formula": "Bi2MgPdO6", "space_group": "P2_1/c", "property": "relaxed structure and formation energy", "method": {"name": "r²SCAN", "program": "dft", "known_error": "On oxides and halides in our tests, it missed measured formation enthalpies by 0.07 eV per atom and volumes by 1% on average. Its competing phases and elements may have used any of our builds. Put on one zero, their energies agreed within 0.13 meV per atom in nine of ten, but about one magnetic run in fifty ended in another state."}, "notes": ["A learned potential took the relaxation's first steps, and DFT finished it. No distortion of lower symmetry was looked for, except any that an order of spins or orbitals brings, so the crystal may be unstable against one.", "The values with spin–orbit coupling rest on a further run, with no atom moved. All the others leave it out. In our tests on four compounds of Pb, formation energies lay 0.12 eV per atom below measured enthalpies on average without the coupling, and 0.03 below with it.", "The hull is built from a list of measured and predicted phases of these elements, in the same method. Most of those were relaxed by a learned potential and then loosely by DFT, which in a few left the potential's cell as it was.", "In our tests the cohesive energies of 22 transition metals missed by 0.4 eV per atom on average, and a compound carries its elements' errors in proportion.", "Without spin–orbit coupling, which lowers free atoms of Tl, Pb, Bi and Po, the cohesive energy is too high.", "A label such as O1 counts that element's sites, in the structure's order.", "Our list of phases has no other structure of this formula, so none was compared.", "In our tests on compounds of Rh, Ir, Pd, Pt or Au with oxygen or a halogen, the gap in r²SCAN was typically 30 to 50% narrower than HSE06's, which may itself be too wide."], "structure": {"cell": {"a": 5.467, "b": 5.778, "c": 9.489, "beta": 124.11}, "sites": [["Bi", "4e", 0.2367, 0.0657, 0.7298], ["Mg", "2a", 0, 0, 0], ["Pd", "2d", 0.5, 0, 0.5], ["O", "4e", 0.1633, 0.0389, 0.2562], ["O", "4e", 0.2103, 0.6817, 0.0243], ["O", "4e", 0.3505, 0.223, 0.0604]], "relaxed_in": "r²SCAN", "before_relaxation": {"source": "a calculated one from the Alexandria database", "space_group": "P2_1/c", "cell": {"a": 5.514, "b": 5.854, "c": 9.583, "beta": 124.27}, "sites": [["Bi", "4e", 0.2418, 0.0647, 0.7326], ["Mg", "2a", 0, 0, 0], ["Pd", "2d", 0.5, 0, 0.5], ["O", "4e", 0.1546, 0.0408, 0.2553], ["O", "4e", 0.2111, 0.6811, 0.0282], ["O", "4e", 0.3602, 0.2165, 0.0633]]}}, "values": {"formation_energy_eV_per_atom": -1.39, "energy_above_hull_meV_per_atom": 23, "cohesive_energy_eV_per_atom": 4.13, "band_gap_eV": 1.24, "gap_is_direct": false, "least_direct_gap_eV": 1.33, "density_g_per_cm3": 8.63, "volume_Å3_per_atom": 12.41, "magnetic_order": "none", "formation_energy_with_spin_orbit_eV_per_atom": -1.297, "band_gap_with_spin_orbit_eV": 1.19, "least_direct_gap_with_spin_orbit_eV": 1.28, "dimensions_of_bonding": 3, "is_polar": false, "nearest_neighbours_Å": {"Pd–O": 2.0, "Mg–O": 2.08, "Bi–O": 2.34}, "neighbours": {"Bi": "8 O (6 at 2.34 to 2.61 and 2 at 2.97 to 2.98 Å) [1 more O at 3.26 Å]", "Mg": "6 O (2 at 2.08, 2 at 2.10 and 2 at 2.11 Å) [MgO₆ octahedron, angles 82 to 98°]", "Pd": "6 O (2 at 2.00 and 4 at 2.02 Å) [PdO₆ octahedron, angles 85 to 95°]", "O1": "1 Pd at 2.00 Å, 1 Mg at 2.08 Å and 2 Bi at 2.34 and 2.36 Å", "O2": "1 Pd at 2.02 Å, 1 Mg at 2.11 Å and 3 Bi (1 at 2.36, 1 at 2.37 and 1 at 2.97 Å)", "O3": "1 Pd at 2.02 Å, 1 Mg at 2.10 Å and 3 Bi (1 at 2.36, 1 at 2.61 and 1 at 2.98 Å)"}, "shortest_distances_of_other_pairs_Å": {"Bi–Mg": 3.09, "Bi–Pd": 3.24, "Bi–Bi": 3.69, "Mg–Pd": 3.93}, "lowest_mixture_of_other_formulas": [{"formula": "Bi3Pd3O11", "space_group": "Pn-3", "share_of_atoms": 0.386, "formation_energy_eV_per_atom": -0.884, "structure_is_by_analogy": true}, {"formula": "Bi2O3", "space_group": "P2_1/c", "share_of_atoms": 0.311, "formation_energy_eV_per_atom": -1.284, "structure_is_from": "the Materials Project"}, {"formula": "Mg6PdO8", "space_group": "Fm-3m", "share_of_atoms": 0.25, "formation_energy_eV_per_atom": -2.51, "structure_is_by_analogy": true}, {"formula": "BiPd2O4", "space_group": "P-1", "share_of_atoms": 0.053, "formation_energy_eV_per_atom": -0.861, "structure_is_from": "the Materials Project"}], "energy_above_that_mixture_meV_per_atom": 23}, "notes_on_the_results": {"notes": ["Through its 8 O, Bi shares faces with 1 Mg and 1 Pd, edges with 4 Bi, 2 Mg and 2 Pd, and corners with 6 Bi, 1 Mg and 1 Pd. Through its 6 O, Mg shares faces with 2 Bi, edges with 4 Bi, and corners with 2 Bi and 6 Pd. Through its 6 O, Pd shares faces with 2 Bi, edges with 4 Bi, and corners with 2 Bi and 6 Mg.", "The formation energy is relative to rhombohedral Bi, hcp Mg, fcc Pd (ferromagnetic in r²SCAN, unlike the real metal; the moments lower that metal by about 10 meV per Pd atom) and O₂ molecules.", "No moments survive from a start with parallel spins.", "The band gap is indirect, from the zone-boundary point k = (0.5, 0, 0) to Γ. The least direct gap lies at Γ. Here k is in the reciprocal axes of the conventional cell."]}, "run_times": {"relaxation_and_ground_state": ["The learned potential PET-MAD, first guess at the structure, which DFT may not use (20 atoms): 13 s on 4 vCPUs (Intel Xeon).", "r²SCAN single point, 2 runs (20 atoms): 10 s (24 k-points) and 19 s (36 k-points, spin-polarised) on 4 vCPUs (AMD EPYC).", "r²SCAN single point (20 atoms, 160 k-points): 10 s on 16 vCPUs (AMD EPYC).", "r²SCAN relaxation (20 atoms, 36 k-points, 6 steps): 8 s on 16 vCPUs (AMD EPYC).", "r²SCAN single point with band energies (20 atoms, 36 k-points, bands at 91 k-points): 11 s on 16 vCPUs (AMD EPYC).", "r²SCAN single point with band energies (20 atoms, 36 k-points, bands at 32 k-points): 19 s on 4 vCPUs (AMD EPYC).", "r²SCAN+SOC single point with band energies (20 atoms, 24 k-points, bands at 12 k-points): 14 s on 16 vCPUs (AMD EPYC).", "Together these used 16 vCPU-minutes."]}}